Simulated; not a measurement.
{"formula": "LaAgOTe", "space_group": "P4/nmm", "property": "point defect", "of": {"defect": "Te vacancy"}, "method": {"name": "r²SCAN supercell at one k-point, searched from several starting structures in PBEsol, corrected for its size, and set against HSE06's band edges", "program": "VASP 6.6.1, with our DFT code for the band edges and the permittivity, and pydefect 0.10.1 for the correction", "known_error": "Seven anion vacancies' levels were 0.6 eV from measured ones on average; formation energies were 0.5 eV off for Schottky and Frenkel pairs, nearly all in halides, and a like calculation of neutral oxygen vacancies was 0.8 eV off."}, "notes": ["Charges from +2 to −4 were calculated, in a supercell of 48 atoms whose images lie 9.5 Å apart. There, at one mean-value k-point, away from Γ, VASP relaxed 21 defect structures with PBEsol, and then, with r²SCAN, the best at each charge that the defect held. A relaxation stops, often at its first step in the second functional, once it is predicted to gain under 4 meV more in the first or 8 meV in the second, and that gain is counted. One that runs out of steps may have up to 50 meV left. The size correction (after Kumagai and Oba) uses a static permittivity of 17 to 21 by axis.", "O₂ is taken as no richer than at 1000 K and 1 bar, and all else is at 0 K.", "The remaining notes are on the crystal's structure and ground state.", "r²SCAN puts Cu's and Ag's filled d levels too high, so such a compound's gap is typically 0.6 to 1.1 eV too narrow, and can close.", "With spin–orbit coupling a gap in r²SCAN is usually too narrow, so it needn't be nearer the real one than the gap without."], "caution": "Some of these results are doubtful; see the notes after them.", "structure": {"origin_choice": 2, "cell": {"a": 4.236, "c": 9.983}, "sites": [["Ag", "2a", 0.75, 0.25, 0], ["La", "2c", 0.25, 0.25, 0.3838], ["O", "2b", 0.75, 0.25, 0.5], ["Te", "2c", 0.25, 0.25, 0.802]], "relaxed_in": "r²SCAN", "starting_structure": "a calculated one, made by putting other elements into a structure from the Materials Project or the Crystallography Open Database and relaxing it with the learned potential PET-OMat"}, "values": {"host_band_gap_eV": 2.4, "stable_charges": null, "transition_levels": [{"charges": "+2/0", "above_valence_band_eV": 0.4, "below_conduction_band_eV": 1.99}, {"charges": "0/-1", "above_valence_band_eV": 1.77, "below_conduction_band_eV": 0.63}, {"charges": "-1/-2", "above_valence_band_eV": null, "below_conduction_band_eV": null}], "formation_energy_with_fermi_level_at_valence_band_top_eV": {"+2": 1.05, "+1": 1.56, "0": 1.86, "-1": 3.63, "-2": null}, "formation_energy_with_fermi_level_in_mid_gap_eV": 1.86, "growth_for_these_energies": {"favours_the_defect": "most", "chemical_potentials_from_elements_at_0_K_eV": {"Te": -0.38}, "in_equilibrium_with": ["elemental Ag", "solid La₂O₂Te from the Materials Project"]}, "opposite_growth": {"chemical_potentials_from_elements_at_0_K_eV": {"Te": 0.0}, "in_equilibrium_with": ["elemental Te"], "adds_to_formation_energy_eV": 0.38}, "unpaired_electrons": {"+2": 0, "0": 0, "-1": 1, "-2": 0}, "capture_of_a_carrier": {"charge_before": -1, "captures": "hole", "zero_phonon_line_eV": 1.77, "relaxation_energy_eV": 0.35, "mean_phonon_energy_meV": 15, "huang_rhys_factor": 22.5, "classical_barrier_to_nonradiative_capture_eV": 1.47, "emission_peak_if_radiative_eV": 1.43, "emission_width_at_300_K_eV": 0.32}}, "ground_state": {"method": "r²SCAN", "program": "our DFT code", "energy_above_hull_meV_per_atom": 0, "magnetic_order": "none"}, "notes_on_the_results": {"notes": ["Aligned by the mean electrostatic potential, HSE06's valence-band top lies 0.30 eV below r²SCAN's, and its conduction-band bottom 0.08 eV above r²SCAN's, whose gap is 2.01 eV with the supercell's settings. These values leave out spin–orbit coupling, which narrows the ground state's gap by 0.23 eV. Unless it is said below, a deep level stays put while those edges move, so its depth changes by that edge's shift.", "The level (+2/0) takes more than one electron at once, but there the charge +1 lies 0.10 eV higher, so near that a negative U isn't shown.", "At a charge of +2, its 4 nearest Ag (at first 2.90 Å away) move about 0.2 Å outwards, and its 4 nearest La (at first 3.52 Å away) move about 0.1 Å outwards. At a charge of 0, one Ag atom nearby moves 1.2 Å towards the site, and then has 3 Ag at 2.78 Å, 1 Te at 2.84 Å and 2 La at 3.66 Å, while one other Ag atom moves 1.2 Å towards the site. At a charge of −1, with one unpaired electron and 58% of the atoms' spin on four Ag and two Te, one Ag atom nearby moves 1.5 Å towards the site, and then has 3 Ag at 2.71 to 2.76 Å, 1 Te at 2.84 Å and 2 La at 3.46 Å, while one other Ag atom moves 1.4 Å towards the site. At a charge of −3, with one unpaired electron and 58% of the atoms' spin on four Ag, two Te and one La, one Ag atom nearby moves 2.9 Å, into the empty site, and then has 5 Ag at 2.69 to 2.83 Å and 4 La at 3.45 to 3.74 Å, while 4 other Ag atoms move 1.6 to 2.7 Å. At a charge of −4, one Ag atom nearby moves 2.9 Å, into the empty site, and then has 5 Ag at 2.67 to 2.81 Å and 3 La at 3.37 to 3.66 Å, while 4 other Ag atoms move 1.5 to 2.7 Å.", "At a charge of −1 the defect can capture a hole from the valence-band top, which frees 1.77 eV. The atoms then move, by 5.3 amu^½ Å in mass-weighted distance, and give 0.35 eV to phonons, so the emission peaks at 1.43 eV. Of that relaxation, 0.14 eV is the correction for the cell's size, mostly for the ions' polarisation beyond it. The motion and its forces are only those within the cell. By the forces that set off that motion, the phonons' mean energy is 15 meV, and so the Huang–Rhys factor is 23. That makes the band 0.17 eV wide at half its height in the cold, and 0.32 eV at 300 K. The two states' parabolas cross 1.5 eV up, which is the classical barrier to capture without light. Any error in HSE06's gap passes into these energies. Stiff modes rule the phonons' mean energy, so the Huang–Rhys factor is a lower bound. In our tests in GaN, this method's emission peaks were 0.15 to 0.9 eV too low.", "The spin isn't settled, since with two unpaired electrons the charge of −4 lies only about 0.11 eV higher than with none. Much of the conduction-band bottom lies on La, whose 4f levels r²SCAN misplaces, so the defect's levels are less sure than usual. At a charge of −3 or −4 the defect has more electrons than its kind usually holds. The extra electrons may be trapped on the host's atoms beside it, and no run shows whether they would be lower if trapped far away.", "The closed shell at a charge of −2 came out unstable beside a stable open one, from whose structure it wasn't started. So a lower form or spin of it may have been missed, and its energy and levels aren't settled. A charge more negative than −2 would be unusual for this defect, and isn't counted. Whether a charge more negative than −2 is stable isn't known, since that turns on an energy that this method can't give.", "These numbers aren't settled, and are only for information. The charges that came out stable are +2, 0, −1, −3 and −4. With the Fermi level at the valence-band top, the formation energy came out at 5.67 eV at a charge of −2, 7.46 eV at −3 and 9.39 eV at −4. Counted from the valence-band top, the runs put the level (−1/−3) at 1.91 eV and the level (−3/−4) at 1.93 eV.", "Its structure at a charge of −2 isn't described here, and may differ by bonds that are broken or made. Each charge's spin was chosen at a k-point that splits degenerate levels, and in PBEsol unless another came close there, so a higher one may be the true one. At a charge of −3 and −4 it has in effect become Ag on Te's site beside a vacancy of Ag. No barrier to that change was calculated, so a plain vacancy may persist, with other levels. Only the nearest neighbours are listed, so longer bonds may be left out."]}, "run_times": {"this_property": ["Our DFT code, r²SCAN single point (8 atoms, 64 k-points): 4 s on 4 vCPUs (AMD EPYC).", "Our DFT code, HSE06 single point with band energies (8 atoms, 64 k-points, bands at 2 k-points): 66 s on 16 vCPUs (Intel Xeon).", "Our DFT code, r²SCAN single point with band energies (8 atoms, 147 k-points, bands at 4 k-points): 6 s on 4 vCPUs (AMD EPYC).", "Our DFT code, r²SCAN DFPT Γ-point phonons, permittivity and Born charges with their ground state (8 atoms, 100 k-points, further k-points of its own for the field's response): 32 s on 16 vCPUs (AMD EPYC).", "pydefect, finite-size charge corrections, 26 runs: 2 to 4 s each on 4 vCPUs, summing to 59 s.", "Its runs, timed or not, include those on the perfect crystal, and any on an element, but not those behind its hull of competing phases."]}}